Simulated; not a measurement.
{"material": "amorphous SiO₂/largely crystalline HfO₂ with an oxide layer of Sm", "family": "dipole layers between amorphous silica and largely crystalline hafnia", "design": {"dopant": "Sm", "codopant": null, "share": 50}, "added_cations_1e14_per_cm2": {"Sm": 7.26}, "method": "Learned potentials made this structure. NEP89 quenched the two films, and PET-MAD relaxed them, and then, with every mass set to 25 u, melted the middle of the stack at 5000 K, held it at 3200 K for 4.5 ps, cooled it to 1400 K in 9 ps and then to 100 K, and relaxed it. r²SCAN in our DFT code at 500 eV (PAW, Γ point, dipole correction) then relaxed it for up to 12 steps, towards 0.12 eV/Å. Atoms tagged 0 stayed where the potentials put them, and those tagged 2 moved as one body. The undoped stacks' and crystalline oxides' values were calculated beforehand in our DFT code, with the same PAW files. A threshold shift is the vacuum step of a blank, which is the same stack with a layer of HfO₂, less this stack's. The learned potential is poor for open 4f shells, so it melted Y in place of Sm, and only the DFT relaxation tells the two apart. There Sm is trivalent, with its 4f electrons held in the core, so their levels are left out of the gap.", "check_against_measurements": "This method missed its check: for six elements, differences between mean shifts were 0.32 V off, where 0.25 was allowed and predicting no change gives 0.44. That supports a large change's direction, and not its size. The other quantities are unchecked. No measured shift was compared for Sm.", "limits": "There is no silicon channel, gate metal or fixed charge, and the layer was put at the interface by hand. The potentials have no explicit long-range electrostatics. PET-MAD's energies favour large dipoles more than r²SCAN's do, so it probably exaggerates differences between layers. The slab's free faces can set its gap. The melt's height is fixed by an assumed volume for each oxide, which the added thickness mostly repeats.", "note": "This is one small glass. Its step scatters from glass to glass by 0.6 to 1.2 V, depending on the layer, so only the mean of many is a prediction. A state's shares are as our DFT code divides it among the atoms, and another division would give other shares.", "caution": "Some of these results are doubtful; see the notes after them.", "zero_of_the_shifts": "The blank only adds HfO₂ to HfO₂, which should shift nothing, yet its vacuum step lies 0.26 ± 0.05 V from that of the stack with no layer, for an unknown cause. So the zero of these shifts is unsure by about that much, and those from the blank were mostly more negative than the measured ones.", "threshold_shift_of_all_cells_V": {"mean": -0.612, "standard_error": 0.08, "cells": 127, "mean_from_the_stack_with_no_layer": -0.344}, "r2SCAN": {"vacuum_step_hafnia_less_silica_eV": -1.453, "slab_gap_eV": 4.18, "highest_filled_state_shares": {"Si": 0.0, "O": 0.95, "Hf": 0.04, "Sm": 0.01}, "lowest_empty_state_shares": {"Si": 0.0, "O": 0.4, "Hf": 0.6, "Sm": 0.0}, "threshold_shift_V": -0.852, "largest_force_left_eV_per_angstrom": 0.951, "dopants": {"Sm": {"effective_coordination_number": 5.36, "oxygen_bond_angstrom": 2.34, "share_of_its_oxygens_on_Si": 0.65, "share_of_its_oxygens_on_Hf": 0.5}}, "Si_O_Si_bridges": 38, "oxygens_on_one_Si": 20, "O_O_bonds": 0}, "structure_from_the_learned_potentials": {"cell_angstrom": [10.5, 10.5, 29.0], "elements": "Si O Si Si Si O O Si O O Si O O O O O Si O Si O O O O Si O Si Si O O O O Si O O O Si Si Si O O O Si Si Si Si O Si O O O O O O Si O O Si O O O O O O O O O Si O O Si O O Hf Hf O O O O Hf O Hf O O O O O O O Hf O O O O Hf Hf O O O Hf Hf O O Hf Hf O O O Hf O O O O O O O Hf Hf O Hf O O O O O O O O Hf O Hf O Hf Hf O O Hf O Hf O Hf O Hf Hf O O Sm O Sm O O Sm O Sm O O O Sm O O Sm O Sm O Sm", "tags": "00010100000110000111010101100011010000111011011010101100001101001110101121222121112211121121222212212221221122112221221111221112121121122122111111111111111111111111", "positions_angstrom": [[4.517, 4.554, 6.031], [3.075, 4.313, 6.724], [4.161, 9.939, 6.048], [7.195, 10.369, 12.345], [8.043, 7.101, 6.114], [4.447, 0.553, 9.998], [4.951, 3.144, 5.374], [3.866, 0.668, 8.529], [1.1, 3.578, 8.391], [8.564, 9.489, 8.479], [5.426, 1.963, 6.391], [7.53, 10.024, 10.796], [10.306, 4.54, 13.891], [9.339, 2.092, 8.119], [1.422, 2.11, 6.284], [8.844, 5.83, 5.517], [1.598, 0.598, 6.864], [5.637, 0.382, 12.342], [5.038, 1.442, 11.229], [8.276, 7.564, 10.228], [9.036, 8.365, 6.176], [6.892, 1.908, 15.515], [6.899, 2.22, 6.957], [7.222, 7.377, 13.348], [2.257, 0.732, 8.343], [7.183, 6.394, 10.613], [8.668, 9.12, 10.076], [7.51, 6.721, 7.611], [4.508, 1.939, 7.745], [8.569, 0.456, 6.222], [0.94, 6.825, 13.512], [0.705, 9.567, 12.059], [5.689, 4.797, 7.138], [0.47, 1.477, 15.397], [2.621, 10.382, 5.828], [6.006, 6.187, 7.91], [9.541, 4.578, 6.232], [8.461, 1.982, 6.738], [8.227, 0.952, 12.957], [5.949, 6.226, 9.517], [10.078, 9.473, 10.856], [9.264, 9.726, 7.012], [6.719, 3.503, 15.159], [2.105, 6.891, 12.316], [1.624, 3.633, 6.838], [3.58, 2.153, 11.692], [2.562, 1.459, 12.844], [5.227, 0.574, 5.576], [1.891, 5.668, 11.297], [0.638, 4.596, 5.973], [0.139, 9.46, 13.592], [5.017, 7.252, 7.189], [5.076, 3.778, 15.356], [1.614, 0.97, 16.447], [9.304, 4.631, 7.866], [4.519, 5.859, 5.04], [5.155, 7.275, 5.563], [0.322, 10.137, 7.057], [6.489, 6.85, 14.7], [2.656, 2.258, 16.384], [6.736, 7.377, 5.179], [1.693, 2.828, 13.146], [4.384, 8.617, 5.141], [4.37, 9.854, 7.687], [7.4, 9.033, 13.312], [10.057, 3.347, 10.361], [10.058, 6.116, 14.031], [8.979, 3.137, 5.716], [6.73, 0.16, 19.675], [10.008, 3.449, 8.751], [6.148, 2.522, 10.941], [8.729, 6.721, 13.335], [3.47, 2.913, 22.44], [1.776, 6.972, 19.782], [8.713, 1.502, 21.955], [3.472, 1.541, 23.914], [1.723, 4.031, 22.138], [8.381, 5.232, 18.639], [10.471, 2.916, 22.435], [6.924, 2.739, 20.239], [5.052, 1.353, 19.766], [5.598, 5.121, 18.71], [5.218, 1.502, 21.954], [3.468, 6.801, 23.885], [8.697, 7.959, 18.242], [7.256, 3.922, 13.725], [5.404, 8.018, 18.23], [1.725, 9.288, 22.126], [5.103, 6.738, 19.761], [3.42, 0.239, 19.222], [6.97, 4.361, 23.959], [10.36, 2.703, 20.324], [3.467, 4.359, 23.96], [10.473, 8.171, 22.406], [5.218, 5.509, 23.524], [8.719, 4.028, 22.143], [10.425, 9.432, 16.372], [3.476, 9.597, 23.944], [8.723, 0.246, 23.532], [1.135, 3.58, 15.163], [5.218, 4.029, 22.148], [10.472, 4.361, 23.953], [6.973, 8.168, 22.41], [1.707, 1.541, 19.786], [10.47, 6.801, 23.878], [5.216, 6.756, 21.932], [1.035, 0.746, 17.951], [8.85, 6.758, 19.843], [5.228, 9.286, 22.129], [1.722, 6.761, 21.928], [0.014, 4.083, 16.668], [3.506, 2.595, 20.36], [6.968, 1.543, 23.916], [10.474, 9.598, 23.944], [10.472, 1.542, 23.905], [8.638, 1.268, 19.821], [3.474, 8.168, 22.408], [6.968, 6.801, 23.887], [6.95, 3.706, 18.317], [3.528, 7.998, 20.305], [5.237, 2.496, 18.056], [8.701, 2.63, 18.33], [8.714, 6.757, 21.929], [6.977, 9.598, 23.95], [3.184, 5.814, 19.036], [0.216, 5.652, 19.583], [10.428, 8.076, 20.243], [1.722, 5.509, 23.517], [7.647, 8.997, 16.093], [6.968, 2.915, 22.441], [8.674, 0.064, 18.124], [6.953, 9.462, 17.88], [8.72, 5.509, 23.519], [3.458, 6.79, 13.158], [6.974, 7.503, 20.298], [5.225, 0.247, 23.533], [1.726, 1.504, 21.953], [10.277, 3.941, 18.589], [8.723, 9.286, 22.127], [1.726, 0.247, 23.53], [1.695, 8.342, 18.255], [10.367, 9.451, 18.424], [3.653, 9.053, 17.665], [3.451, 7.699, 16.168], [6.463, 6.937, 11.996], [4.316, 6.046, 14.912], [1.688, 3.239, 18.676], [9.014, 10.462, 14.974], [1.552, 0.487, 11.98], [1.799, 8.384, 11.738], [7.967, 3.198, 11.873], [3.425, 0.879, 14.013], [1.363, 8.296, 15.33], [7.917, 5.019, 10.827], [10.443, 0.217, 20.04], [5.24, 10.301, 17.138], [8.071, 6.687, 16.423], [2.589, 4.852, 15.73], [10.039, 6.718, 15.553], [3.494, 4.037, 17.752], [7.339, 4.452, 16.379], [1.635, 3.646, 11.076], [2.578, 10.161, 16.211], [4.708, 1.411, 15.69]]}, "structure_after_r2SCAN": {"cell_angstrom": [10.5, 10.5, 29.0], "elements": "Si O Si Si Si O O Si O O Si O O O O O Si O Si O O O O Si O Si Si O O O O Si O O O Si Si Si O O O Si Si Si Si O Si O O O O O O Si O O Si O O O O O O O O O Si O O Si O O Hf Hf O O O O Hf O Hf O O O O O O O Hf O O O O Hf Hf O O O Hf Hf O O Hf Hf O O O Hf O O O O O O O Hf Hf O Hf O O O O O O O O Hf O Hf O Hf Hf O O Hf O Hf O Hf O Hf Hf O O Sm O Sm O O Sm O Sm O O O Sm O O Sm O Sm O Sm", "tags": "00010100000110000111010101100011010000111011011010101100001101001110101121222121112211121121222212212221221122112221221111221112121121122122111111111111111111111111", "positions_angstrom": [[4.517, 4.554, 6.031], [3.075, 4.313, 6.724], [4.161, 9.939, 6.048], [6.926, 10.402, 12.316], [8.043, 7.101, 6.114], [4.33, 0.624, 10.035], [4.951, 3.144, 5.374], [3.866, 0.668, 8.529], [1.1, 3.578, 8.391], [8.564, 9.489, 8.479], [5.426, 1.963, 6.391], [7.262, 10.086, 10.759], [9.854, 4.487, 13.61], [9.339, 2.092, 8.119], [1.422, 2.11, 6.284], [8.844, 5.83, 5.517], [1.598, 0.598, 6.864], [5.385, 0.436, 12.388], [4.866, 1.526, 11.277], [8.059, 7.671, 10.283], [9.036, 8.365, 6.176], [6.449, 1.887, 15.541], [6.899, 2.22, 6.957], [6.639, 7.457, 13.312], [2.257, 0.732, 8.343], [7.01, 6.472, 10.652], [8.458, 9.215, 10.072], [7.51, 6.721, 7.611], [4.508, 1.939, 7.745], [8.569, 0.456, 6.222], [0.014, 6.936, 12.823], [0.486, 9.756, 11.941], [5.689, 4.797, 7.138], [-0.121, 1.475, 15.33], [2.621, 10.382, 5.828], [6.006, 6.187, 7.91], [9.541, 4.578, 6.232], [8.461, 1.982, 6.738], [7.931, 0.959, 12.987], [5.885, 6.164, 9.497], [9.816, 9.678, 10.81], [9.264, 9.726, 7.012], [6.146, 3.453, 15.095], [1.549, 7.065, 12.166], [1.624, 3.633, 6.838], [3.432, 2.221, 11.79], [2.289, 1.477, 12.802], [5.227, 0.574, 5.576], [1.875, 5.817, 11.193], [0.638, 4.596, 5.973], [-0.01, 9.646, 13.462], [5.017, 7.252, 7.189], [4.502, 3.558, 15.123], [1.01, 0.933, 16.372], [9.304, 4.631, 7.866], [4.519, 5.859, 5.04], [5.155, 7.275, 5.563], [0.322, 10.137, 7.057], [5.78, 6.996, 14.586], [2.051, 2.205, 16.291], [6.736, 7.377, 5.179], [1.465, 2.852, 13.191], [4.384, 8.617, 5.141], [4.37, 9.854, 7.687], [7.031, 9.062, 13.288], [9.975, 3.407, 10.346], [9.556, 6.064, 13.792], [8.979, 3.137, 5.716], [6.105, 0.11, 19.716], [10.008, 3.449, 8.751], [6.013, 2.56, 10.96], [8.028, 6.64, 13.636], [2.743, 2.905, 22.288], [1.039, 6.93, 19.671], [7.986, 1.494, 21.802], [2.745, 1.533, 23.762], [0.996, 4.023, 21.985], [7.68, 5.108, 18.637], [9.744, 2.908, 22.283], [6.238, 2.7, 20.11], [4.351, 1.207, 19.564], [4.897, 5.023, 18.706], [4.491, 1.494, 21.802], [2.741, 6.793, 23.733], [8.082, 7.847, 18.077], [6.86, 3.898, 13.761], [4.678, 7.85, 18.103], [0.998, 9.28, 21.974], [4.381, 6.661, 19.663], [2.587, 0.189, 19.242], [6.243, 4.353, 23.806], [9.59, 2.703, 20.192], [2.74, 4.351, 23.808], [9.746, 8.163, 22.254], [4.491, 5.501, 23.372], [7.992, 4.02, 21.991], [9.733, 9.314, 16.247], [2.749, 9.589, 23.792], [7.996, 0.238, 23.38], [0.564, 3.541, 15.096], [4.491, 4.021, 21.996], [9.745, 4.353, 23.8], [6.246, 8.159, 22.258], [0.962, 1.481, 19.667], [9.742, 6.793, 23.726], [4.489, 6.748, 21.78], [0.312, 0.69, 17.82], [8.156, 6.702, 19.707], [4.5, 9.278, 21.977], [0.996, 6.753, 21.776], [-0.747, 4.044, 16.471], [2.84, 2.58, 20.149], [6.24, 1.535, 23.763], [9.748, 9.59, 23.792], [9.745, 1.534, 23.753], [7.946, 1.231, 19.702], [2.747, 8.16, 22.255], [6.24, 6.793, 23.734], [6.264, 3.649, 18.237], [2.833, 8.042, 20.097], [4.598, 2.42, 17.922], [7.994, 2.54, 18.145], [7.987, 6.749, 21.776], [6.25, 9.59, 23.797], [2.503, 5.741, 19.144], [-0.477, 5.64, 19.338], [9.702, 8.036, 20.13], [0.995, 5.501, 23.364], [6.774, 9.046, 16.149], [6.241, 2.907, 22.289], [7.969, -0.027, 18.036], [6.275, 9.25, 18.04], [7.993, 5.501, 23.366], [2.462, 7.073, 13.535], [6.292, 7.617, 20.089], [4.498, 0.239, 23.381], [0.999, 1.496, 21.8], [9.53, 3.888, 18.404], [7.996, 9.278, 21.974], [0.999, 0.239, 23.378], [0.974, 8.283, 18.176], [9.686, 9.394, 18.284], [2.936, 8.972, 17.782], [2.835, 7.659, 16.244], [6.063, 7.035, 11.883], [3.715, 6.027, 14.988], [0.9, 3.153, 18.54], [8.247, 10.686, 15.216], [1.304, 0.684, 11.755], [1.533, 8.552, 11.518], [7.892, 3.237, 11.963], [2.965, 0.64, 13.942], [0.889, 8.299, 15.067], [7.841, 5.194, 11.03], [9.749, 0.18, 19.933], [4.543, 10.335, 17.586], [7.623, 6.673, 16.103], [1.954, 4.788, 15.764], [9.806, 6.57, 15.324], [2.827, 3.935, 17.839], [6.554, 4.516, 16.316], [1.577, 3.738, 11.055], [2.004, 10.136, 16.243], [4.177, 1.251, 15.708]]}, "notes_on_the_results": {"known_limit": "Where our DFT code holds a lanthanide's 4f shell in the core, it uses pslibrary's PAW files with an added f projector. That projector was set by agreement with VASP, so a repeat in VASP isn't wholly independent. "}, "run_times": ["melt and quench of 2 cells with the learned potential PET-MAD, 64 runs (164 atoms): 2,172 to 5,386 s each on 4 vCPUs (AMD EPYC, Intel Xeon).", "r²SCAN relaxation in our DFT code, 128 runs (164 atoms): 154 to 1,190 s each on 16 vCPUs (AMD EPYC, Intel Xeon).", "HSE06 single point in our DFT code, 4 runs (164 atoms): 457 to 624 s each on 16 vCPUs (AMD EPYC)."]}